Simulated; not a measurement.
{"formula": "Sc2CrPd9", "space_group": "P4/mmm", "property": "magnetic moments under pressure", "method": {"name": "r²SCAN, from cells of slightly less and more volume with the shape and atoms relaxed, at 0 K", "program": "dft", "known_error": "In our tests of r²SCAN on three strongly magnetic metals, the net moment's fall with pressure was within 12% of the measured one in two of them, but three times too small in YFe₂, and in 29 crystals whose d ln m/d ln V was 1 or more, another meta-GGA found no magnetic order in half, and typically differed by a factor of two in the rest."}, "notes": ["The remaining notes are on the crystal's structure and ground state.", "r²SCAN puts the magnetic metals Cr, Fe and Co too low in energy beside many of their compounds, so one that has been made can seem unstable, most of all where that element is among its competing phases.", "r²SCAN can give a metal moments that are too large, or that the real one lacks, and can choose the wrong order."], "values": {"log_moment_slope_with_log_volume": 0.56, "hydrostatic_bulk_modulus_GPa": 160}, "structure": {"cell": {"a": 3.946, "c": 11.874}, "sites": [["Sc", "2g", 0, 0, 0.3317], ["Cr", "1a", 0, 0, 0], ["Pd", "1c", 0.5, 0.5, 0], ["Pd", "2e", 0, 0.5, 0.5], ["Pd", "2h", 0.5, 0.5, 0.3314], ["Pd", "4i", 0, 0.5, 0.1629]], "relaxed_in": "r²SCAN", "starting_structure": "a calculated one from the Alexandria database"}, "ground_state": {"method": "r²SCAN", "program": "dft", "energy_above_hull_meV_per_atom": 9, "magnetic_order": "antiferromagnetic"}, "notes_on_the_results": {"notes": ["With 2% less and more volume (steps of 0.02 in ln V), and the shape and atoms relaxed, in the same magnetic order, the pressure changes by +3.36 and −3.04 GPa, which is a bulk modulus of 160 GPa. Each 1% of volume changes a by 0.34% and c by 0.32%.", "The integral of the spin density's size, which is 0.35 μB per atom, changes by −1.14% when squeezed and by +1.10% when stretched, so d ln m/d ln V is 0.56."]}, "run_times": {"this_property": ["r²SCAN relaxation in a fixed cell, 5 runs (24 atoms, 243 k-points, spin-polarised): from 24 s (2 steps) to 2.6 min (3 steps) on 16 vCPUs, summing to 8.1 min."]}}